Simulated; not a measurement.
{"formula": "Zn5SeS4", "space_group": "I-4m2", "property": "Seebeck coefficient against doping and temperature", "of": {"carriers": "electrons"}, "method": {"name": "Boltzmann equation at a constant relaxation time, on r²SCAN's bands with spin–orbit coupling", "program": "The DFT code and BoltzTraP2 26.3.1", "known_error": "In our only tests with gaps over 1 eV in r²SCAN, on three oxides and TiCoSb, whose gaps reach 2.2 eV, it fell short of all 14 measured coefficients, typically by a third. Our checks add no k-points between the lines that a note describes, so a value can occasionally be off by several times what they show, above all where many bands cross near an edge, as in a supercell."}, "notes": ["Each mass is that of one parabolic band with as many electrons and the same conductivity or Seebeck coefficient.", "The values without an axis are for grains of all orientations side by side.", "While one sign of carrier conducts, the coefficient depends on how the relaxation time changes with energy, and not on its length. The second set of values has scattering in proportion to the density of states, which in doped crystals missed measurements by more, nearly always falling short, and sometimes had the wrong sign.", "The highest power factor is sought among the dopings of 10¹⁷ to 10²¹ per cm³ that give the coefficient the carriers' own sign, and leave the Fermi level within 0.5 eV of the gap.", "Doping only moves the Fermi level in the static crystal's bands, which is crude at 10²¹ per cm³. Phonon drag and polarons are left out, and whether the crystal can be so doped or so heated isn't calculated.", "The remaining notes are on the crystal's structure and ground state.", "The gap in r²SCAN is typically 20 to 30% too narrow, by our tests."], "caution": "Some of these results are doubtful; see the notes after them.", "values": {"net_doping_per_cm3": [1e+18, 1e+19, 1e+20, 1e+21], "seebeck_coefficient_microvolt_per_K": {"300 K": [-278, -110, -29, null], "600 K": [-368, -182, -57, null], "900 K": [-423, -232, -84, null]}, "seebeck_coefficient_with_scattering_by_density_of_states_microvolt_per_K": {"300 K": [-231, -74, -11, null], "600 K": [-316, -134, -24, null], "900 K": [-367, -177, -38, null]}, "seebeck_coefficient_by_axis_microvolt_per_K": {"a": {"300 K": [-278, -110, -29, null], "600 K": [-368, -182, -57, null], "900 K": [-423, -232, -85, null]}, "c": {"300 K": [-277, -110, -29, null], "600 K": [-368, -182, -57, null], "900 K": [-423, -232, -82, null]}}, "conductivity_over_relaxation_time_1e18_per_ohm_m_s": {"300 K": [0.15, 1.4, 11, null], "600 K": [0.14, 1.3, 11, null], "900 K": [0.13, 1.3, 11, null]}, "conductivity_over_relaxation_time_by_axis_1e18_per_ohm_m_s": {"a": {"300 K": [0.15, 1.4, 11, null], "600 K": [0.14, 1.3, 11, null], "900 K": [0.13, 1.3, 11, null]}, "c": {"300 K": [0.15, 1.4, 11, null], "600 K": [0.14, 1.3, 11, null], "900 K": [0.13, 1.3, 11, null]}}, "fermi_level_above_the_conduction_band_bottom_eV": {"300 K": [-0.01, 0.08, 0.37, null], "600 K": [-0.09, 0.06, 0.36, null], "900 K": [-0.19, 0.01, 0.34, null]}, "conductivity_mass_in_electron_masses": {"300 K": [0.19, 0.2, 0.25, null], "600 K": [0.2, 0.21, 0.26, null], "900 K": [0.22, 0.22, 0.27, null]}, "seebeck_mass_in_electron_masses": {"300 K": [0.18, 0.19, 0.21, null], "600 K": [0.19, 0.19, 0.21, null], "900 K": [0.19, 0.19, 0.21, null]}, "highest_power_factor_over_relaxation_time_1e10_W_per_m_K2_s": {"300 K": 1.7, "600 K": 4.7, "900 K": 8.4}, "doping_at_that_power_factor_per_cm3": {"300 K": 7e+18, "600 K": 2e+19, "900 K": 4e+19}, "seebeck_coefficient_at_that_power_factor_microvolt_per_K": {"300 K": -133, "600 K": -137, "900 K": -138}, "gap_of_these_bands_eV": 2.36}, "structure": {"cell": {"a": 3.851, "c": 27.201}, "sites": [["Zn", "2a", 0, 0, 0], ["Zn", "4e", 0, 0, 0.1957], ["Zn", "4e", 0, 0, 0.4022], ["Se", "2c", 0, 0.5, 0.25], ["S", "4f", 0, 0.5, 0.0489], ["S", "4f", 0, 0.5, 0.6468]], "relaxed_in": "r²SCAN", "starting_structure": "a calculated one from the Materials Project"}, "ground_state": {"method": "r²SCAN", "program": "dft", "energy_above_hull_meV_per_atom": 6, "magnetic_order": "none"}, "notes_on_the_results": {"notes": ["The bands have a gap of 2.36 eV, against a gap of 2.43 eV without spin–orbit coupling.", "The sums count the calculated bands' states within 1.2 eV of the band edges, with BoltzTraP2's limit on the Fermi function's argument (fd._FD_XMAX) set to 60. For the second set, our script finds the mean squared velocity at each energy in bins of 0.005 meV, on up to eight randomly shifted k-meshes.", "BoltzTraP2 interpolated the bands from 422 k-points that symmetry leaves distinct, and misses further points near the edges by about 1 meV. The crystal's lattice planes lie up to 13.6 Å apart, so each k-point near a band edge was put on a line of 16 across the zone, at right angles to those planes. As a check, the sums were repeated with lines of half as many, and with a Fourier series that is smoother from one line to the next, each time with other random shifts. That changes the given tables of Seebeck coefficients and conductivities by 2% or less, with a coefficient's size taken as at least 86 μV/K and at most 500.", "A null Seebeck coefficient at one doping is where the Fermi level would lie over 0.5 eV beyond the gap, which wasn't calculated."]}, "run_times": {"this_property": ["r²SCAN+SOC single point with band energies, 3 runs (10 atoms, 49 k-points): from 15 s (bands at 30 k-points) to 24 s (bands at 73 k-points) on 16 vCPUs (Intel Xeon), summing to 55 s.", "r²SCAN+SOC single point with band energies (10 atoms, 49 k-points, bands at 3 k-points): 17 s on 4 vCPUs (Intel Xeon).", "r²SCAN+SOC single point with band energies, 2 runs (10 atoms, 49 k-points): 2.5 min (bands at 156 k-points) and 2.9 min (bands at 157 k-points) on 4 vCPUs (Intel Xeon).", "BoltzTraP2, band interpolation and Boltzmann transport, 3 runs (10 atoms, 20 bands): from 44 s (238 irreducible k-points) to 56 s (422 irreducible k-points) on 4 vCPUs (AMD EPYC), summing to 2.5 min.", "Together these used 48 vCPU-minutes."]}}